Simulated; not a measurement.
{"formula": "MgSnTeO6", "space_group": "P-31c", "property": "Bader charges", "method": {"name": "r²SCAN, with Bader's analysis of the density", "program": "our DFT code", "known_error": "In our tests on over 100 crystals, our DFT code's and VASP's mean charges of an element differed by 0.01 e in the median, and by about 0.3 e at most, in perchlorates, where our DFT code's match a calculation with all the electrons."}, "notes": ["A Bader charge is not an oxidation state: in a salt it's usually smaller, and in an alloy it also counts how the atoms share the space.", "Our own script averages the atoms' charges, and gives any maximum of the density on a bond between two like atoms of a non-metal or metalloid to those atoms.", "The values leave out spin–orbit coupling.", "The remaining notes are on the crystal's structure and ground state.", "The gap of an oxide of Zn, Cd, In or tetravalent Sn in r²SCAN is often half the real one."], "values": {"mean_charges_e": {"Mg": 1.76, "Sn": 2.65, "Te": 3.47, "O": -1.31}, "mean_basin_volumes_Å3": {"Mg": 4.4, "Sn": 10.1, "Te": 8.3, "O": 12.8}}, "structure": {"cell": {"a": 5.089, "c": 8.858}, "sites": [["Mg", "2c", "1/3", "2/3", 0.25], ["Sn", "2b", 0, 0, 0], ["Te", "2d", "2/3", "1/3", 0.25], ["O", "12i", 0.0181, 0.3511, 0.63]], "relaxed_in": "r²SCAN", "starting_structure": "a calculated one from the Alexandria database"}, "ground_state": {"method": "r²SCAN", "program": "our DFT code", "energy_above_hull_meV_per_atom": 57, "magnetic_order": "none"}, "notes_on_the_results": {"notes": ["The remaining notes are on the crystal's structure and ground state.", "The crystal lies 57 meV per atom above another structure of this formula, one built by analogy with a form of MnSnTeO₆, in space group P321."]}, "run_times": {"this_property": ["Our DFT code, r²SCAN single point with Bader charges (18 atoms, 320 k-points): 38 s on 4 vCPUs (Intel Xeon)."]}}